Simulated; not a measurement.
{"formula": "CuI", "space_group": "F-43m", "property": "each d shell's own U and V, and the gap and moments with them", "method": {"name": "linear response for U and V, starting from the crystal as relaxed in r²SCAN+rVV10", "program": "dft", "settings": {"element": "Cu"}, "run_in": "PBEsol+U+V", "as_run": ["Linear response in the DFT code, in PBEsol, gives this crystal no U. Cu has a full d shell, with every orbital at least 98% filled, and a full shell barely responds to a shift of its levels, so that a U from it would mean nothing."], "in_general": "U, the repulsion within a d shell, and V, that with the ligands' p shells, come from their occupations' response to shifted levels, self-consistently in PBEsol, on the ground state's structure and magnetic order. A U belongs to its functional and orbitals, here the 2+ ions'. Gaps missed measured ones by 0.7 eV on average. A 3d oxide's valence top can be falsely O p, as in LiCoO₂. The DFT code calculates the states, their responses and each U and V. Our own scripts take means, gaps and orbitals' shares from its outputs, and the middle of any V that it gives only as a range."}, "values": {"mean_U_by_linear_response_in_eV": null, "mean_V_to_the_ligands_by_linear_response_in_eV": null, "band_gap_by_PBEsol+U+V_in_eV": null, "largest_moment_of_an_atom_by_PBEsol+U+V_in_μB": null, "d_share_of_the_valence-band_top_by_PBEsol+U+V_in_%": null}, "structure": {"cell": {"a": 5.981}, "sites": [["Cu", "4a", 0, 0, 0], ["I", "4c", 0.25, 0.25, 0.25]], "relaxed_in": "r²SCAN+rVV10", "starting_structure": "a measured one from the Crystallography Open Database"}, "notes_on_the_results": {"notes": ["Linear response in the DFT code, in PBEsol, gives this crystal no U. Cu has a full d shell, with every orbital at least 98% filled, and a full shell barely responds to a shift of its levels, so that a U from it would mean nothing."]}, "run_times": {"this_calculation": ["PBEsol+U+V ground state (2 atoms, 3×3×3 k-mesh): 1 s on 4 vCPUs (Intel Xeon)."]}}